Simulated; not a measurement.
{"formula": "La2NiRh3Ge4", "space_group": "P-4m2", "property": "Bader charges", "method": {"name": "r²SCAN, with Bader's analysis of the density", "program": "our DFT code", "known_error": "In our tests on over 100 crystals, our DFT code's and VASP's mean charges of an element differed by 0.01 e in the median, and by about 0.3 e at most, in perchlorates, where our DFT code's match a calculation with all the electrons."}, "notes": ["Sites are numbered by element in the order of the structure's list, and are given only where an element's atoms differ by 0.05 e or more.", "A Bader charge is not an oxidation state: in a salt it's usually smaller, and in an alloy it also counts how the atoms share the space.", "Our own script averages the atoms' charges, and gives any maximum of the density on a bond between two like atoms of a non-metal or metalloid to those atoms.", "Electrons between the atoms, as in an electride, count as an atom's unless the density has a maximum there."], "caution": "The crystal's structure or ground state is in some doubt; see the notes after the results.", "values": {"mean_charges_e": {"La": 1.59, "Ni": -0.21, "Rh": -0.88, "Ge": -0.08}, "charges_of_unlike_sites_e": {"Rh1": -0.74, "Rh2": -0.96, "Ge1": 0.04, "Ge2": 0.04, "Ge3": -0.2}, "mean_basin_volumes_Å3": {"La": 20.8, "Ni": 14.8, "Rh": 20.0, "Ge": 16.9}}, "structure": {"cell": {"a": 4.299, "c": 9.954}, "sites": [["La", "2g", 0, 0.5, 0.2516], ["Ni", "1a", 0, 0, 0], ["Rh", "1b", 0.5, 0.5, 0], ["Rh", "2g", 0, 0.5, 0.6269], ["Ge", "1c", 0.5, 0.5, 0.5], ["Ge", "1d", 0, 0, 0.5], ["Ge", "2g", 0, 0.5, 0.876]], "relaxed_in": "r²SCAN", "starting_structure": "a calculated one from the Alexandria database"}, "ground_state": {"method": "r²SCAN", "program": "our DFT code", "energy_above_hull_meV_per_atom": 71, "magnetic_order": "antiferromagnetic", "kind_of_order_is_decided_in_this_method": false}, "notes_on_the_results": {"notes": ["The remaining notes are on the crystal's structure and ground state.", "The magnetic order is undecided, since the lowest states are too close to rank with confidence. DFT often gives a metal weak moments that the real one lacks, so this one's may not be real."]}, "run_times": {"this_property": ["Our DFT code, r²SCAN single point with Bader charges (20 atoms, 256 k-points, spin-polarised): 72 s on 16 vCPUs (AMD EPYC)."]}}